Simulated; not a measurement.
{"formula": "Mg2Ni3Ir", "space_group": "R-3m", "property": "Bader charges", "method": {"name": "r²SCAN, with Bader's analysis of the density", "program": "our DFT code", "known_error": "In our tests on over 100 crystals, our DFT code's and VASP's mean charges of an element differed by 0.01 e in the median, and by about 0.3 e at most, in perchlorates, where our DFT code's match a calculation with all the electrons."}, "notes": ["A Bader charge is not an oxidation state: in a salt it's usually smaller, and in an alloy it also counts how the atoms share the space.", "Our own script averages the atoms' charges, and gives any maximum of the density on a bond between two like atoms of a non-metal or metalloid to those atoms.", "Electrons between the atoms, as in an electride, count as an atom's unless the density has a maximum there.", "The values leave out spin–orbit coupling."], "caution": "The crystal's structure or ground state is in some doubt; see the notes after the results.", "values": {"mean_charges_e": {"Mg": 1.62, "Ni": -0.5, "Ir": -1.75}, "mean_basin_volumes_Å3": {"Mg": 5.6, "Ni": 15.1, "Ir": 25.1}}, "structure": {"cell": {"a": 4.786, "c": 12.346}, "sites": [["Mg", "6c", 0, 0, 0.3758], ["Ni", "9d", 0.5, 0, 0.5], ["Ir", "3a", 0, 0, 0]], "relaxed_in": "r²SCAN", "starting_structure": "a calculated one from the Alexandria database"}, "ground_state": {"method": "r²SCAN", "program": "our DFT code", "energy_above_hull_meV_per_atom": 32, "magnetic_order": "ferromagnetic", "kind_of_order_is_decided_in_this_method": false}, "notes_on_the_results": {"notes": ["The remaining notes are on the crystal's structure and ground state.", "The crystal lies 32 meV per atom above another structure of this formula, one built by analogy with a form of Mg₂IrAl₃, in space group P6_3/mmc.", "The magnetic order is undecided, since the lowest states are too close to rank with confidence. DFT often gives a metal weak moments that the real one lacks, so this one's may not be real."]}, "run_times": {"this_property": ["Our DFT code, r²SCAN single point with Bader charges (6 atoms, 11×11×11 k-mesh, spin-polarised): 92 s on 4 vCPUs (AMD EPYC)."]}}